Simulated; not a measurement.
{"formula": "Y5Ge3S", "space_group": "P6_3/mcm", "property": "electric field gradients and quadrupole couplings", "method": {"name": "r²SCAN", "program": "dft", "known_error": "In our tests on 74 crystals, none a known magnet or with a U, 83 quadrupole couplings lay typically 10% from the measured ones, but small ones can be far off, and in four salts with nearly degenerate d orbitals Fe's Mössbauer splittings were mostly 1.6 to 3 times too large."}, "notes": ["The gradients are for atoms at rest. Vzz is the tensor's principal value of largest size. A coupling is the size of eQVzz/h, for the isotope's tabulated quadrupole moment Q (Stone, IAEA, INDC(NDS)-0833, 2021). A site's number counts its element's sites in the structure's order.", "The gradients are those of the magnetic state, whose order, uneven filling of the orbitals or slight distortion can give a site a gradient or an asymmetry that the structure's symmetry forbids. Where it makes a site's atoms differ, the largest is given. An NQR line leaves out the hyperfine field of that order, which would split it."], "caution": "Some of these results are doubtful; see the notes after them.", "values": {"sites": {"Y1": {"Vzz_1e21_V_per_m2": -0.32, "asymmetry": 0.0}, "Y2": {"Vzz_1e21_V_per_m2": 6.23, "asymmetry": 0.22}, "Ge": {"Vzz_1e21_V_per_m2": 7.4, "asymmetry": 0.27, "isotope": "73Ge", "quadrupole_coupling_size_MHz": 35.1, "highest_NQR_line_MHz": 5.81}, "S": {"Vzz_1e21_V_per_m2": -1.13, "asymmetry": 0.0, "Vzz_axis": "along c", "isotope": "33S", "quadrupole_coupling_size_MHz": 1.9, "highest_NQR_line_MHz": 0.95}}}, "structure": {"cell": {"a": 8.603, "c": 6.602}, "sites": [["Y", "4d", "1/3", "2/3", 0], ["Y", "6g", 0.2517, 0, 0.25], ["Ge", "6g", 0.6027, 0, 0.25], ["S", "2b", 0, 0, 0]], "relaxed_in": "r²SCAN", "starting_structure": "a guess, made by putting other elements into a known structure and scaling its cell"}, "ground_state": {"method": "r²SCAN", "program": "dft", "energy_above_hull_meV_per_atom": 21, "magnetic_order": "ferromagnetic", "kind_of_order_is_decided_in_this_method": false}, "notes_on_the_results": {"notes": ["By Löwdin's projections, S's p orbital along the axis of Vzz holds 1.57 electrons, and the two across it 1.56 each on average. These counts move charge from anions to cations, so they compare only between sites with like neighbours, and to about 0.03 electron. In our tests an imbalance of under 0.2 electron followed the gradient poorly.", "At Y1, Y2 and Ge, a coarser mesh of k-points may change the gradient by up to a quarter, or by 0.04 × 10²¹ V/m² where it is small.", "The remaining notes are on the crystal's structure and ground state.", "The magnetic order is undecided, since the lowest states are too close to rank with confidence. DFT often gives a metal weak moments that the real one lacks, so this one's may not be real."]}, "run_times": {"this_property": ["r²SCAN single point with electric field gradients, 2 runs (18 atoms, spin-polarised): 1.7 min (288 k-points) and 2.2 min (640 k-points) on 16 vCPUs (Intel Xeon).", "r²SCAN single point (18 atoms, 288 k-points, spin-polarised): 68 s on 16 vCPUs (Intel Xeon).", "Together these used 81 vCPU-minutes."]}}